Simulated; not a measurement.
{"formula": "AsS2", "space_group": "P2_1", "property": "surface energy and band edges", "of": {"face": "(0 1 0)", "terminations": ["As2S3, with S at 0.30 Å beneath it as cut", "As2S3, with S at 0.28 Å beneath it as cut"]}, "method": {"name": "r²SCAN+rVV10 on a slab", "program": "our DFT code"}, "notes": ["The cut breaks no bond between nearest neighbours.", "The slab's two sides differ, so its energy and stress are their means, and any pair of numbers is in the order of the terminations.", "The slab is bare and stoichiometric. A learned potential (PET-OMat) chose its cut.", "The remaining notes are on the crystal's structure and ground state.", "The gap in r²SCAN+rVV10 is typically 20 to 30% too narrow, by our tests."], "caution": "Some of these results are doubtful; see the notes after them.", "structure": {"cell": {"a": 7.154, "b": 10.007, "c": 7.923, "beta": 106.17}, "sites": [["As", "2a", 0.0354, 0, 0.3759], ["As", "2a", 0.1107, 0.5092, 0.1562], ["As", "2a", 0.2676, 0.2839, 0.9375], ["As", "2a", 0.4055, 0.2906, 0.4684], ["S", "2a", 0.051, 0.2848, 0.6595], ["S", "2a", 0.0532, 0.2877, 0.1117], ["S", "2a", 0.237, 0.9742, 0.6591], ["S", "2a", 0.2692, 0.0007, 0.2194], ["S", "2a", 0.3186, 0.5055, 0.9783], ["S", "2a", 0.3191, 0.5065, 0.4359], ["S", "2a", 0.3616, 0.7884, 0.6858], ["S", "2a", 0.3956, 0.8155, 0.2457]], "relaxed_in": "r²SCAN+rVV10", "starting_structure": "a calculated one from the Materials Project", "slab": {"atoms": 72, "thickness_A": 30.0, "surface_cell": {"a": 7.15, "b": 7.92, "gamma": 106.2}}}, "values": {"mean_surface_energy_J_per_m2": null, "ionisation_energy_eV": null, "electron_affinity_eV": null}, "ground_state": {"method": "r²SCAN+rVV10", "program": "our DFT code", "energy_above_hull_meV_per_atom": 19, "magnetic_order": "none"}, "notes_on_the_results": {"notes": ["As cut, the slab has an electric field inside, from a polar cut or from charge that passes between its sides, and it wasn't relaxed. Another termination of this face needn't have one. Such a field tilts a slab's levels, and makes its energy depend on its thickness. So its figures are unreliable, and none is given as a value.", "The remaining notes are on the crystal's structure and ground state.", "Only estimates put some other structures of this formula higher, so one may still be lower. They rest partly on a stored DFT result in ABINIT's r²SCAN, shifted by a fit to the scale of our DFT code's r²SCAN+rVV10, and partly on a structure that a learned potential relaxed, and DFT didn't."], "on_the_method": {"known_error": "None applies, since it gives no value."}}, "run_times": {"this_property": ["The learned potential PET-OMat, first guess at the structure, which DFT may not use (24 atoms): 12 s on 4 vCPUs (AMD EPYC).", "The learned potential PET-OMat, screening and relaxations of candidate slabs, 5 runs: from 68 s (at most 128 atoms, 1 face) to 4.5 min (at most 128 atoms, 14 faces) on 16 vCPUs, summing to 13 min.", "Our DFT code, r²SCAN+rVV10 single point, 20 runs: from 8 s (24 atoms, 3×3×3 k-mesh) to 8.2 min (96 atoms, 6 k-points, cell with vacuum) on 16 vCPUs, summing to 55 min.", "Our DFT code, r²SCAN+rVV10 single point (96 atoms, 30 k-points, cell with vacuum): 17 min on 32 vCPUs (Intel Xeon).", "Our DFT code, r²SCAN+rVV10 relaxation in a fixed cell, 8 runs (cell with vacuum): from 4.7 min (72 atoms, 4 k-points, 5 steps) to 20 min (96 atoms, 4 k-points, 12 steps) on 16 vCPUs, summing to 91 min.", "Our DFT code, r²SCAN+rVV10 single point with band energies, 5 runs: from 12 s (24 atoms, 36 k-points, bands at 1 k-point) to 32 min (144 atoms, 3 k-points, bands at 10 k-points, cell with vacuum) on 16 vCPUs (AMD EPYC), summing to 54 min.", "Our DFT code, r²SCAN+rVV10 single point with band energies (24 atoms, 12 k-points, bands at 1 k-point): 22 s on 4 vCPUs (AMD EPYC).", "Our DFT code, HSE06 single point, 2 runs: 4.7 min (24 atoms, 36 k-points) and 51 min (96 atoms, 2 k-points, cell with vacuum) on 32 vCPUs.", "Our DFT code, HSE06 single point, 2 runs (cell with vacuum): 11 min (72 atoms, 2 k-points) and 40 min (48 atoms, 4 k-points) on 16 vCPUs (AMD EPYC).", "Together these used 109 vCPU-hours.", "These runs were for 5 cuts of its faces together."]}}